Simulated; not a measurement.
{"formula": "LaMgIr", "space_group": "Pnma", "property": "electric field gradients and quadrupole couplings", "method": {"name": "r²SCAN", "program": "dft", "known_error": "These runs use's own PAW data, which differ from the ground state's."}, "notes": ["The gradients are for atoms at rest. Vzz is the tensor's principal value of largest size. A coupling is the size of eQVzz/h, for the isotope's tabulated quadrupole moment Q (Stone, IAEA, INDC(NDS)-0833, 2021).", "Spin–orbit coupling is left out, which can move the gradients at and beside Ir. In our tests it moved some heavy elements' by next to nothing, and Bi's in Bi₂Se₃ by over half."], "caution": "Some of these results are doubtful; see the notes after them.", "values": {"sites": {"La": {"Vzz_1e21_V_per_m2": -3.48, "asymmetry": 1.0, "isotope": "139La", "quadrupole_coupling_size_MHz": 17.4, "highest_NQR_line_MHz": 3.32}, "Mg": {"Vzz_1e21_V_per_m2": -0.48, "asymmetry": 0.55, "isotope": "25Mg", "quadrupole_coupling_size_MHz": 2.32, "highest_NQR_line_MHz": 0.661}, "Ir": {"Vzz_1e21_V_per_m2": -22.0, "asymmetry": 0.28, "Vzz_axis": "towards a neighbouring Mg", "isotope": "191Ir", "quadrupole_coupling_size_MHz": 434, "highest_NQR_line_MHz": 220}}}, "structure": {"cell": {"a": 7.289, "b": 4.203, "c": 8.774}, "sites": [["La", "4c", 0.0345, 0.25, 0.1797], ["Mg", "4c", 0.132, 0.25, 0.556], ["Ir", "4c", 0.2556, 0.25, 0.8712]], "relaxed_in": "r²SCAN", "starting_structure": "a calculated one from the Open Quantum Materials Database"}, "ground_state": {"method": "r²SCAN", "program": "dft", "energy_above_hull_meV_per_atom": 0, "magnetic_order": "none"}, "notes_on_the_results": {"notes": ["By Löwdin's projections in the DFT code, Ir's d orbitals hold 8.39 electrons, and dxy + dx²−y² − (dxz + dyz)/2 − dz² is −0.03, with z along the axis of Vzz. These counts move charge from anions to cations, so they compare only between sites with like neighbours, and to about 0.03 electron. A positive imbalance makes Vzz more positive, but uneven p orbitals, which aren't counted, often outweigh it.", "The gradient at Ir is less sure than the known error says.", "At La and Mg, a coarser mesh of k-points may change the gradient by up to a quarter, or by 0.04 × 10²¹ V/m² where it is small.", "Where the asymmetry is near 1, Vzz's sign and axis say little."]}, "run_times": {"this_property": ["r²SCAN single point with electric field gradients (12 atoms, 720 k-points): 90 s on 4 vCPUs (Intel Xeon).", "r²SCAN single point with electric field gradients on a coarser k-mesh as a check (12 atoms, 320 k-points): 43 s on 4 vCPUs (Intel Xeon).", "r²SCAN single point (12 atoms, 320 k-points): 29 s on 4 vCPUs (AMD EPYC).", "Together these used 11 vCPU-minutes."]}}